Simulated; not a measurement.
{"film": "amorphous ZrO₂", "gas": "H₂O", "method": "Plane-wave PAW DFT in VASP 6.6.1, at Γ, in fixed periodic cells with one neutral molecule or atom of the gas. The learned potential PET-MAD-S 1.6, with D3, proposed the sites and paths, and chose the optimiser's steps. Any structure here was then relaxed on r²SCAN+rVV10's own forces, with a cutoff of 400 eV and VASP's standard PAW datasets for most non-metals. Those settings also gave the vibrations, and leave multiple bonds such as N₂'s about 1% too long. Energies are single points at those structures, with more accurate datasets and a cutoff of 600 eV, in r²SCAN+rVV10, rev-vdW-DF2, PBE0-D3(BJ) and r²SCAN. The last lacks long-range dispersion, and any of them may prefer another site or path than the first's. Spin is assumed to be absent. Energies have no zero-point or thermal term, unless they say so.", "cells": "The film is modelled by 6 periodic cells, with no surface, which were chosen from 12 for a low energy and a wide gap. First the learned potential PET-MAD-S 1.6 quenched them from the melt at a median of about 70 K/ps, with springs to keep hot anions from pairing. r²SCAN, in an earlier build of our DFT code, then aged each by keeping whichever of over 100 local disturbances lowered it, and r²SCAN+rVV10 relaxed it to zero stress. This case tried 5 of them, with their atoms relaxed again in VASP.", "check_against_measurements": "This case has no verdict of its own. r²SCAN+rVV10's medians, with zero-point energy, were compared with measurements by marks that were set beforehand. For He, Ne, H₂, O₂, Ar and N₂ in plain, melt-quenched amorphous SiO₂ they're 0.07 eV from silica glass's heats of solution on average, and five bind too strongly. That passes the mark of 0.1 eV, but is 64% of their mean size, so it shows little more than that they're small. SiO₂ of ordinary density that was built by bond switching does the same.", "known_errors": "These are in r²SCAN+rVV10, with percentages of the values' mean size. A case's cells scatter by 0.12 eV (33%) on average, as a standard deviation, so a median of five is itself rough. In cells of 22 films, nearly all of light elements, eight k-points, relaxing at the final settings, or single points in a second code (our DFT code) each moved the value by at most 0.006 eV (under 2%) on average, as did eight copies of the cell with one molecule, in the learned potential. A harder search from another seed found a site more than 0.05 eV lower in 1 of 30 cells, by 0.38 eV (57% of that one).", "film_alone": {"atoms_in_a_cell": {"O": 72, "Zr": 36}, "density_g_per_cm3": 5.53, "median_gap_at_Γ_eV": {"r²SCAN+rVV10": 4.04, "rev-vdW-DF2": 3.6, "PBE0-D3(BJ)": 5.9, "r²SCAN": 4.06}}, "definitions": "A cell's energy of solution is that of moving one molecule or atom from the vacuum to the lowest site found in that cell, and is negative where it binds. The gas has to stay whole, with no new covalent bond, though it may bind to a metal's ion, and H₂O, NH₃, HF and H₂ to any cation. The potential relaxed it from dozens of starts in each cell, and r²SCAN+rVV10 from the lowest few of those. A real film also has rare sites that cells so small lack, which could hold the first of a gas more tightly. The gas's vibrations are harmonic, with the film held. One whose force constant is negative or under 0.05 eV/Å² is listed as soft, and is raised to that wherever it's used. The film's strain energy is that of its atoms as they stand, with the gas taken away, minus the relaxed film's. Two of the film's atoms count as bonded up to 0.33 Å beyond their covalent radii's sum, but not a metal to a metal, Si or Ge, nor two cations that only share an edge. A bond is listed as broken or made only if their distance also changes by more than 0.5 Å.", "cells_with_a_value": 5, "doubts": ["Some of these results are doubtful; see the notes after them."], "free_gas_in_r²SCAN+rVV10": {"bonds_Å": [0.964, 0.965], "wavenumbers_per_cm": [1610, 3790, 3910]}, "median_energy_of_solution_eV": {"r²SCAN+rVV10": -0.9, "rev-vdW-DF2": -0.7, "PBE0-D3(BJ)": -0.86, "r²SCAN": -0.61}, "methods_with_dispersion_agree": {"on_the_sign": true, "spread_eV": 0.2, "as_a_percent_of_r²SCAN+rVV10's": 22}, "r²SCAN+rVV10's_median_with_the_gas's_zero-point_energy_eV": -0.8, "by_cell": {"cell 1": {"energy_above_the_free_gas_eV": {"r²SCAN+rVV10": -0.3, "rev-vdW-DF2": -0.1, "PBE0-D3(BJ)": -0.4, "r²SCAN": -0.03}, "r²SCAN+rVV10": {"zero-point_energy_above_the_free_gas's_eV": 0.1, "gas's_wavenumbers_per_cm": [260, 370, 490, 930, 990, 1160, 1660, 2050, 2940], "gas's_bonds_Å": [1.007, 1.059], "nearest_contacts_Å": "H···O 1.36, H···O 1.58, O···Zr 2.39, O···O 2.43, H···O 2.44, O···Zr 2.47", "gas's_Bader_charge": -0.06, "from_its_centre_to_the_untouched_film's_nearest_atom_Å": 1.95, "film's_largest_move_Å": "Zr 0.72", "film's_strain_energy_eV": 1.38, "part_of_that_which_stays_once_the_film_is_relaxed_without_the_gas_eV": 0.16, "film's_bonds_changed": {"broken": {"Zr–O": 3}, "made": {"Zr–O": 2}}, "gas's_atoms_from_its_centre_Å": "O -0.07 0.02 0.03; H 0.71 -0.37 0.55; H 0.33 0.02 -0.96", "film's_atoms_within_4_Å_of_that_centre": "O 0.93 0.24 -2.15; Zr -0.33 2.26 0.85; O -0.92 0.72 2.19; Zr -1.77 -1.03 1.47; O 1.85 -0.85 1.52; O -1.39 2.16 -0.92; O -0.29 -2.51 1.18; O 1.46 1.72 1.77; O -2.87 -0.21 -0.13; O 0.47 -2.44 -1.73; O 1.24 2.78 -0.69; Zr 0.90 0.21 3.14; O -1.26 0.50 -3.06; Zr 0.07 2.20 -2.53; O 3.21 0.90 -0.83; Zr 3.44 -0.88 0.21; Zr -2.93 0.90 -1.85; Zr 0.16 -1.31 -3.36; Zr -0.93 -3.57 -0.59; O -2.15 -2.50 -1.99; O 3.11 -1.47 -1.74; Zr 1.60 -2.95 1.94; Zr 2.95 2.47 0.47; O -2.72 -2.83 0.54"}}, "cell 2": {"energy_above_the_free_gas_eV": {"r²SCAN+rVV10": -0.83, "rev-vdW-DF2": -0.67, "PBE0-D3(BJ)": -0.66, "r²SCAN": -0.53}, "r²SCAN+rVV10": {"zero-point_energy_above_the_free_gas's_eV": 0.11, "gas's_wavenumbers_per_cm": [190, 290, 420, 740, 870, 1120, 1630, 2530, 3230], "gas's_bonds_Å": [0.997, 1.029], "nearest_contacts_Å": "H···O 1.49, H···O 1.81, O···Zr 2.33, O···O 2.40, H···O 2.54, H···Zr 2.68", "gas's_Bader_charge": -0.03, "from_its_centre_to_the_untouched_film's_nearest_atom_Å": 1.54, "film's_largest_move_Å": "O 0.97", "film's_strain_energy_eV": 1.07, "film's_bonds_changed": {"made": {"Zr–O": 2}}, "gas's_atoms_from_its_centre_Å": "O -0.03 0.06 0.00; H -0.29 -0.77 -0.54; H 0.72 -0.26 0.57", "film's_atoms_within_4_Å_of_that_centre": "Zr -1.41 0.87 1.69; O 0.35 2.00 1.36; O -0.73 -2.00 -1.26; O 1.43 -1.27 1.89; O -2.38 -0.91 0.88; Zr 0.79 2.62 -0.62; O 2.15 1.37 -1.50; O -2.02 0.04 -2.54; O -0.74 2.52 -1.90; O -2.93 1.66 0.42; Zr -3.29 0.00 -0.93; O 1.61 -1.24 -2.74; Zr -0.48 -1.45 -3.13; Zr -1.86 -3.00 0.17; O 3.37 -1.12 -0.35; O -0.89 0.33 3.64; O 3.45 1.16 1.15; O -1.06 -2.49 2.69; O 0.19 0.47 -3.80; Zr 3.39 -1.02 1.71; Zr 0.83 -3.18 2.25"}}, "cell 3": {"energy_above_the_free_gas_eV": {"r²SCAN+rVV10": -0.9, "rev-vdW-DF2": -0.7, "PBE0-D3(BJ)": -0.86, "r²SCAN": -0.61}, "r²SCAN+rVV10": {"zero-point_energy_above_the_free_gas's_eV": 0.1, "gas's_wavenumbers_per_cm": [200, 330, 480, 740, 930, 1000, 1660, 2350, 3240], "gas's_bonds_Å": [0.994, 1.037], "nearest_contacts_Å": "H···O 1.40, H···O 1.82, O···Zr 2.36, O···O 2.44, H···O 2.52, O···Zr 2.59", "gas's_Bader_charge": -0.03, "from_its_centre_to_the_untouched_film's_nearest_atom_Å": 2.1, "film's_largest_move_Å": "O 0.31", "film's_strain_energy_eV": 0.8, "film's_bonds_changed": "none", "gas's_atoms_from_its_centre_Å": "O 0.04 0.05 -0.01; H -0.34 -0.68 -0.65; H -0.36 -0.09 0.88", "film's_atoms_within_4_Å_of_that_centre": "O -0.93 -1.41 -1.69; Zr 2.18 1.00 -0.35; O 0.69 2.36 0.44; Zr -0.93 2.27 -0.93; O 0.61 1.37 -2.21; O -0.95 0.35 2.54; O -2.17 1.61 0.51; O 2.23 0.17 1.64; O 2.14 -2.15 -0.05; O -0.74 -2.83 0.81; Zr 0.70 1.58 2.68; Zr -0.03 -0.57 -3.25; Zr -2.28 -2.58 -0.68; O 3.17 -0.14 -1.63; O -2.47 1.50 -2.12; O -3.54 -0.85 -0.37; Zr 0.97 -3.80 0.28"}}, "cell 4": {"energy_above_the_free_gas_eV": {"r²SCAN+rVV10": -1.02, "rev-vdW-DF2": -0.8, "PBE0-D3(BJ)": -0.96, "r²SCAN": -0.72}, "r²SCAN+rVV10": {"zero-point_energy_above_the_free_gas's_eV": 0.08, "gas's_wavenumbers_per_cm": [250, 340, 470, 760, 1020, 1330, 1360, 1660, 3370], "gas's_bonds_Å": [0.99, 1.102], "nearest_contacts_Å": "H···O 1.31, H···O 1.95, H···O 2.10, H···O 2.25, O···Zr 2.34, H···O 2.50", "gas's_Bader_charge": -0.06, "from_its_centre_to_the_untouched_film's_nearest_atom_Å": 2.12, "film's_largest_move_Å": "O 0.53", "film's_strain_energy_eV": 0.76, "film's_bonds_changed": {"made": {"Zr–O": 1}}, "gas's_atoms_from_its_centre_Å": "O 0.00 -0.03 -0.07; H 0.79 0.22 0.47; H -0.79 0.32 0.62", "film's_atoms_within_4_Å_of_that_centre": "O -1.55 0.73 1.61; Zr 0.65 -2.28 -0.06; Zr 0.36 2.20 -1.13; O 2.17 1.26 -0.73; O 0.87 -1.39 -2.07; O 0.55 2.39 1.01; O -0.33 -2.06 1.78; O 1.65 0.49 2.20; O -1.69 2.29 -0.71; O 2.45 -1.65 0.57; O -1.30 -2.68 -0.77; O -0.70 1.42 -2.84; O -2.61 -0.59 -1.86; Zr -2.19 -1.21 2.11; Zr -0.03 1.34 3.13; Zr -1.14 -1.67 -2.78; Zr 2.82 -0.24 -2.03; Zr -2.73 1.33 -2.21; O -3.60 -0.90 0.56; Zr 2.76 2.23 1.46; Zr -2.58 2.65 1.11"}}, "cell 5": {"energy_above_the_free_gas_eV": {"r²SCAN+rVV10": -0.98, "rev-vdW-DF2": -0.77, "PBE0-D3(BJ)": -0.89, "r²SCAN": -0.69}, "r²SCAN+rVV10": {"zero-point_energy_above_the_free_gas's_eV": 0.11, "gas's_wavenumbers_per_cm": [220, 290, 430, 520, 680, 1090, 1590, 2670, 3670], "gas's_bonds_Å": [0.975, 1.024], "nearest_contacts_Å": "H···O 1.57, O···Zr 2.27, H···O 2.33, H···O 2.44, H···O 2.44, H···O 2.48", "gas's_Bader_charge": -0.01, "from_its_centre_to_the_untouched_film's_nearest_atom_Å": 2.34, "film's_largest_move_Å": "O 0.22", "film's_strain_energy_eV": 0.44, "film's_bonds_changed": "none", "gas's_atoms_from_its_centre_Å": "O -0.06 0.02 -0.02; H 0.44 -0.88 -0.02; H 0.58 0.60 0.41", "film's_atoms_within_4_Å_of_that_centre": "Zr -1.83 -0.23 1.38; O 1.46 -2.06 0.01; O 0.03 -0.83 2.39; O 2.05 0.94 -1.36; O -2.58 0.31 -0.56; O -1.42 1.81 1.50; O -1.07 -2.37 -1.21; Zr -1.79 2.45 -0.44; O 0.27 3.11 -0.40; O 2.67 0.57 1.75; Zr 2.81 -0.99 -1.47; O -1.10 2.29 -2.32; Zr -2.53 -1.13 -2.12; Zr 0.88 2.47 -2.35; O 1.37 -1.83 -2.79; O -2.30 -2.08 2.04; O -1.02 -0.65 -3.52; Zr 1.71 -0.03 3.37; Zr 0.70 -3.40 -1.53; Zr 3.38 1.99 -0.02"}}}, "notes_on_the_results": {"doubts": ["The gas broke up or bonded to the film in 252 of the learned potential's 676 relaxations to a site. Those runs are left out. Many starts force it into tight places, so that share isn't a likelihood. Such a reaction could hold it more tightly, or carry it through in another form."]}, "run_times": ["r²SCAN+rVV10 relaxation and vibrations of the free gas, in VASP (3 atoms): 507 s on 16 vCPUs (Intel Xeon).", "single points in r²SCAN+rVV10, then rev-vdW-DF2, then r²SCAN, then PBE0-D3(BJ), in VASP, 11 runs (3 to 111 atoms): 158 to 5,860 s each on 16 vCPUs (AMD EPYC, Intel Xeon).", "r²SCAN+rVV10 relaxation of the film alone, in VASP, 8 runs (108 atoms): 256 to 716 s each on 16 vCPUs (AMD EPYC, Intel Xeon).", "the search for sites and paths with the learned potential PET-MAD-S 1.6, 5 runs (111 atoms): 1,018 to 1,699 s each on 16 vCPUs (AMD EPYC, Intel Xeon).", "r²SCAN+rVV10 relaxation of the gas at a site, in VASP, 12 runs (111 atoms): 250 to 770 s each on 16 vCPUs (AMD EPYC, Intel Xeon).", "single points in r²SCAN+rVV10, in VASP, 5 runs (108 atoms): 339 to 598 s each on 16 vCPUs (AMD EPYC, Intel Xeon).", "r²SCAN+rVV10 vibrations of the gas in the held film, in VASP, 5 runs (111 atoms): 1,329 to 2,389 s each on 16 vCPUs (AMD EPYC)."]}